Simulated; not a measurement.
{"formula": "C13H8Cl2O", "space_group": "C2/c", "property": "electric field gradients and quadrupole couplings", "method": {"name": "r²SCAN+rVV10", "program": "dft", "known_error": "In our tests on 74 crystals, 83 quadrupole couplings of various elements lay typically 10% from the measured ones, and within 25% four times in five, though small ones can be far off."}, "notes": ["The gradients are for atoms at rest. Vzz is the tensor's principal value of largest size. A coupling is the size of eQVzz/h, for the isotope's tabulated quadrupole moment Q (Stone, IAEA, INDC(NDS)-0833, 2021). A site's number counts its element's sites in the structure's order.", "Our tests had no ²H. Where water or a CH₃, NH₃ or NH₄ group turns, a measured coupling is an average, and can be far smaller.", "The remaining notes are on the crystal's structure and ground state.", "In a crystal of molecules, the gap in r²SCAN+rVV10 was typically 35 to 45% narrower than by G₀W₀ in our tests."], "values": {"sites": {"C1": {"Vzz_1e21_V_per_m2": 4.56, "asymmetry": 0.11}, "C2": {"Vzz_1e21_V_per_m2": 2.25, "asymmetry": 0.4}, "C3": {"Vzz_1e21_V_per_m2": 3.46, "asymmetry": 0.07}, "C4": {"Vzz_1e21_V_per_m2": 3.39, "asymmetry": 0.08}, "C5": {"Vzz_1e21_V_per_m2": 2.6, "asymmetry": 0.26}, "C6": {"Vzz_1e21_V_per_m2": 2.56, "asymmetry": 0.3}, "C7": {"Vzz_1e21_V_per_m2": -3.78, "asymmetry": 0.45}, "H1": {"Vzz_1e21_V_per_m2": 2.93, "asymmetry": 0.07, "isotope": "2H", "quadrupole_coupling_size_MHz": 0.202, "highest_NQR_line_MHz": 0.155}, "H2": {"Vzz_1e21_V_per_m2": 2.83, "asymmetry": 0.04, "isotope": "2H", "quadrupole_coupling_size_MHz": 0.196, "highest_NQR_line_MHz": 0.149}, "H3": {"Vzz_1e21_V_per_m2": 2.86, "asymmetry": 0.06, "isotope": "2H", "quadrupole_coupling_size_MHz": 0.198, "highest_NQR_line_MHz": 0.151}, "H4": {"Vzz_1e21_V_per_m2": 2.86, "asymmetry": 0.06, "isotope": "2H", "quadrupole_coupling_size_MHz": 0.198, "highest_NQR_line_MHz": 0.151}, "O": {"Vzz_1e21_V_per_m2": -17.9, "asymmetry": 0.24, "isotope": "17O", "quadrupole_coupling_size_MHz": 11.1, "highest_NQR_line_MHz": 3.3}, "Cl": {"Vzz_1e21_V_per_m2": 34.9, "asymmetry": 0.13, "Vzz_axis": "towards a neighbouring C", "isotope": "35Cl", "quadrupole_coupling_size_MHz": 68.9, "highest_NQR_line_MHz": 34.6}}}, "structure": {"cell": {"a": 24.245, "b": 5.984, "c": 7.226, "beta": 97.33}, "sites": [["C", "4e", 0, 0.0118, 0.25], ["C", "8f", 0.0531, 0.1371, 0.2922], ["C", "8f", 0.0549, 0.3495, 0.3726], ["C", "8f", 0.1031, 0.0362, 0.2589], ["C", "8f", 0.1047, 0.4622, 0.4161], ["C", "8f", 0.1533, 0.1478, 0.2991], ["C", "8f", 0.1534, 0.3615, 0.3761], ["H", "8f", 0.017, 0.4291, 0.4016], ["H", "8f", 0.1019, 0.1295, 0.6978], ["H", "8f", 0.1056, 0.3726, 0.9773], ["H", "8f", 0.1918, 0.0722, 0.2698], ["O", "4e", 0, 0.8068, 0.25], ["Cl", "8f", 0.2149, 0.4891, 0.9183]], "relaxed_in": "r²SCAN+rVV10", "starting_structure": "a measured one from the Crystallography Open Database"}, "ground_state": {"method": "r²SCAN+rVV10", "program": "dft", "energy_above_hull_meV_per_atom": 220, "magnetic_order": "none"}, "notes_on_the_results": {"notes": ["Among the atoms of Cl, Vzz lies along 2 different directions.", "By Löwdin's projections, Cl's p orbital along the axis of Vzz holds 1.27 electrons, and the two across it 1.93 each on average. These counts move charge from anions to cations, so they compare only between sites with like neighbours, and to about 0.03 electron. In our tests such counts followed large changes of a gradient, but not always those of about 10%."]}, "run_times": {"this_property": ["r²SCAN+rVV10 single point with electric field gradients (48 atoms, 100 k-points): 9 s on 16 vCPUs (AMD EPYC).", "r²SCAN+rVV10 single point (48 atoms, 100 k-points): 40 s on 16 vCPUs (Intel Xeon).", "Together these used 13 vCPU-minutes."]}}